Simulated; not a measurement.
{"formula": "Rb2Sn2O3", "space_group": "R-3m", "property": "Bader charges", "method": {"name": "r²SCAN, with Bader's analysis of the density", "program": "our DFT code", "known_error": "In our tests on over 100 crystals, our DFT code's and VASP's mean charges of an element differed by 0.01 e in the median, and by about 0.3 e at most, in perchlorates, where our DFT code's match a calculation with all the electrons."}, "notes": ["A Bader charge is not an oxidation state: in a salt it's usually smaller, and in an alloy it also counts how the atoms share the space.", "Our own script averages the atoms' charges, and gives any maximum of the density on a bond between two like atoms of a non-metal or metalloid to those atoms.", "The values leave out spin–orbit coupling.", "The remaining notes are on the crystal's structure and ground state.", "The gap in r²SCAN is typically 20 to 30% too narrow, by our tests."], "structure": {"cell": {"a": 6.111, "c": 15.128}, "sites": [["Rb", "3a", 0, 0, 0], ["Rb", "3b", 0, 0, 0.5], ["Sn", "6c", 0, 0, 0.2357], ["O", "9d", 0.5, 0, 0.5]], "relaxed_in": "r²SCAN", "starting_structure": "a measured one from the Crystallography Open Database"}, "values": {"mean_charges_e": {"Rb": 0.82, "Sn": 1.25, "O": -1.38}, "mean_basin_volumes_Å3": {"Rb": 26.8, "Sn": 29.5, "O": 16.9}}, "ground_state": {"method": "r²SCAN", "program": "our DFT code", "energy_above_hull_meV_per_atom": 0, "magnetic_order": "none"}, "run_times": {"this_property": ["Our DFT code, r²SCAN single point with Bader charges (7 atoms, 6×6×6 k-mesh): 8 s on 4 vCPUs (AMD EPYC)."]}}